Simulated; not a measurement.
{"formula": "Cd2MnTe3", "space_group": "P3m1", "property": "band gap", "method": {"name": "HSE06, without phonons or spin–orbit coupling, but for the values that name the coupling", "program": "dft", "known_error": "In our tests on eight chalcogenides of divalent manganese, HSE06 missed the measured gap by 0.3 eV on average, and was about 1 eV too narrow in the one oxide."}, "notes": ["Whether the gap is direct is judged in the zone of the magnetic cell, which is twice as large as the crystal's primitive cell and folds its bands.", "That is with the moments along c, and is only an estimate, since a magnet's band edges may be other states in the two methods.", "The remaining notes are on the crystal's structure and ground state.", "A non-collinear magnetic order, of which none was calculated, may be lower.", "r²SCAN+rVV10 can choose the wrong magnetic order, or give one to a crystal that really has none."], "caution": "The crystal's structure or ground state is in some doubt; see the notes after the results.", "values": {"band_gap_eV": 2.01, "gap_type": "direct", "least_direct_gap_eV": 2.01, "band_gap_with_spin_orbit_eV": 1.82}, "structure": {"cell": {"a": 4.556, "c": 11.136}, "sites": [["Cd", "1a", 0, 0, 0], ["Cd", "1b", "1/3", "2/3", 0.3413], ["Mn", "1c", "2/3", "1/3", 0.6662], ["Te", "1a", 0, 0, 0.2528], ["Te", "1b", "1/3", "2/3", 0.595], ["Te", "1c", "2/3", "1/3", 0.9106]], "relaxed_in": "r²SCAN+rVV10", "starting_structure": "a calculated one from the Materials Project"}, "ground_state": {"method": "r²SCAN+rVV10", "program": "dft", "energy_above_hull_meV_per_atom": 15, "band_gap_eV": 1.57, "band_gap_with_spin_orbit_eV": 1.38, "magnetic_order": "antiferromagnetic"}, "notes_on_the_results": {"notes": ["The gap with spin–orbit coupling is HSE06's, less the 0.19 eV that the coupling takes from the gap in r²SCAN+rVV10 on this structure.", "The remaining notes are on the crystal's structure and ground state.", "In its magnetic order, a distortion strains the crystal by up to 0.2%, which is averaged out in the structure that is given."]}, "run_times": {"this_property": ["HSE06 single point with band energies (12 atoms, 30 k-points, bands at 5 k-points, spin-polarised): 2.8 min on 16 vCPUs (Intel Xeon).", "PBEsol+U single point (12 atoms, 8 k-points, spin-polarised): 10 s on 4 vCPUs (Intel Xeon 6975P-C).", "HSE06 single point (12 atoms, 30 k-points, spin-polarised): 6.6 min on 16 vCPUs (Intel Xeon).", "Together these used 2.5 vCPU-hours."]}}